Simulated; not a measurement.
{"formula": "NiAs2", "space_group": "Pnnm", "property": "orbital make-up of the electronic states", "method": {"name": "r²SCAN, with Löwdin's projections of the states", "program": "our DFT code", "known_error": "In our tests on 61 crystals, our DFT code and VASP agreed within 0.05 eV on a centre and 1 point on a share nine times in ten, but another choice of orbitals often changes a share by 10 to 60% of itself, and typically moves a centre by 0.1 eV, or by 0.3 for an early metal's d and 0.7 for a metal's p."}, "notes": ["Our DFT code projects the states on free atoms' orbitals, made orthogonal by Löwdin's method, and our own script averages over energy, so counts and shares are approximate.", "A shell's centre is the mean energy of the middle 80% of its filled states, over all its element's atoms, and its marks are the means around their 10% and 90% points. Its count includes its share of the bonds, so a formally empty shell has one too.", "Energies are from the Fermi level, and states are counted down to −12 eV, or −17 for As 4s and As 4p. A shell may have gaps between its marks, so its centre is a mean and needn't be a level. Weight in a distant band can pull a mark far out, and the centre too.", "Densities of states are of both spins, and are converged to about 5%, except beside narrow peaks and in dips. Those at the Fermi level are averaged over about 0.1 eV, so beside a steep edge they take in its tail.", "The rest of the states lies in shells that aren't named, such as most elements' outer s, or in no orbital, as between the atoms. Most metals' empty p shells aren't projected on, so their neighbours' counts and shares take in part of that weight."], "structure": {"cell": {"a": 4.757, "b": 5.772, "c": 3.553}, "sites": [["Ni", "2a", 0, 0, 0], ["As", "4g", 0.2044, 0.3703, 0]], "relaxed_in": "r²SCAN", "starting_structure": "a measured one from the Crystallography Open Database"}, "values": {"filled_shells": {"Ni 3d": {"electrons_per_atom": 8.7, "centre_eV": -2.9, "lower_mark_eV": -4.4, "upper_mark_eV": -1.8}, "As 4s": {"electrons_per_atom": 1.7, "centre_eV": -11.27, "lower_mark_eV": -13.6, "upper_mark_eV": -6.1}, "As 4p": {"electrons_per_atom": 3.4, "centre_eV": -3.81, "lower_mark_eV": -7.9, "upper_mark_eV": -1.2}}, "states_at_the_fermi_level_per_eV_per_atom": 0.39, "mean_states_per_eV_per_atom_in_ranges_from_the_fermi_level": {"−1.5 to 0 eV": 0.34, "−0.3 to 0 eV": 0.29, "0 to 0.3 eV": 0.38, "0 to 1.5 eV": 0.41}, "shares_at_the_fermi_level_percent": {"As 4p": 47, "Ni 3d": 40, "As 4s": 10, "the rest": 3}, "states_at_the_fermi_level_per_eV_per_atom_of_its_element": {"Ni 3d": 0.46, "As 4s": 0.06, "As 4p": 0.27}}, "ground_state": {"method": "r²SCAN", "program": "our DFT code", "energy_above_hull_meV_per_atom": 0, "magnetic_order": "none"}, "notes_on_the_results": {"notes": ["Within 1.5 eV of the Fermi level the density of states, per eV and atom and averaged over about 0.1 eV, is highest (0.67) at the lower end of that range. Within 1.5 eV of the Fermi level it is lowest (0.22) at −0.30 eV."]}, "run_times": {"this_property": ["Our DFT code, r²SCAN single point with density of states (6 atoms, 480 k-points, 3,192-point k-mesh for the density of states): 19 s on 16 vCPUs (Intel Xeon)."]}}